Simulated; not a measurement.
{"formula": "Nd3Ni13B2", "space_group": "P6/mmm", "property": "sound speeds, the Debye temperature, and rough estimates of the thermal conductivity", "method": {"name": "Christoffel's equation for sound, starting from the crystal as relaxed in vdW-DF3-opt2", "program": "VASP 6.6.1", "run_in": "vdW-DF3-opt2", "by_quantity": ["Debye temperature, longitudinal speed of sound, transverse speed of sound: vdW-DF3-opt2, from the elastic constants"], "in_general": "The elastic constants, from strained cells in the ground state's own method, give the speeds and the Debye temperature. Cahill's model gives the conductivity of a glass, and Slack's formula a rough one for the crystal, with no scattering calculated and the anharmonicity guessed from Poisson's ratio. In our test on 51 measured crystals, with r²SCAN's elastic constants, Slack's was typically off by a factor of 2.6, either way. The ground state's own program gives the stresses. Our own scripts fit the elastic constants to them, and apply the published formulas.", "caveats": ["Our PAW files hold the 4f electrons of Nd in the core, as those of a trivalent ion, so its 4f moments and levels are left out unless a method treats that shell by name."]}, "structure": {"cell": {"a": 4.993, "c": 10.874}, "sites": [["Nd", "1a", 0, 0, 0], ["Nd", "2e", 0, 0, 0.3281], ["Ni", "3g", 0.5, 0, 0.5], ["Ni", "4h", "1/3", "2/3", 0.3192], ["Ni", "6i", 0.5, 0, 0.1335], ["B", "2c", "1/3", "2/3", 0]], "relaxed_in": "vdW-DF3-opt2", "starting_structure": "a measured one from the Crystallography Open Database"}, "values": {"longitudinal_sound_speed_of_a_polycrystal_in_km/s": 5.44, "shear_sound_speed_of_a_polycrystal_in_km/s": 2.9, "Debye_mean_of_the_sound_speeds_in_km/s": 3.23, "highest_sound_speed_in_any_direction_in_km/s": 5.74, "lowest_sound_speed_in_any_direction_in_km/s": 2.83, "acoustic_impedance_of_a_polycrystal_in_MRayl": 46.8, "Debye_temperature_from_the_elastic_constants_in_K": 409, "least_lattice_thermal_conductivity_at_300_K_by_Cahill's_model_in_W/(m_K)": 0.99, "lattice_thermal_conductivity_at_300_K_by_Slack's_formula_in_W/(m_K)": null}, "notes_on_the_results": {"notes": ["Sound, from the elastic constants by VASP's vdW-DF3-opt2: in a polycrystal 5.44 km/s lengthwise and 2.90 in shear, from a bulk modulus of 158 GPa, a shear modulus of 72.3 GPa and a density of 8.61 g/cm³. Its acoustic impedance is 46.8 MRayl.", "The three waves' speeds in km/s are 5.38, 2.86 and 2.83 along a; 5.74, 2.83 and 2.83 along c. Over all directions they range from 2.83 to 5.74.", "Debye temperature: 409 K, from a mean speed of 3.23 km/s, which is over the single crystal's directions and weights the slowest waves most.", "Cahill's model gives 0.99 W/(m K) at 300 K for the conductivity that its lattice would have as a glass, which is roughly the least that it could have.", "In vdW-DF3-opt2 it is a metal, whose electrons carry and scatter heat, so Slack's estimate is left out."]}, "run_times": {"this_calculation": ["The learned potential PET-OMat, finite-difference Hessian to precondition DFT's relaxation, 5 runs (18 atoms): 11 to 13 s each on 4 vCPUs (AMD EPYC), summing to 60 s.", "VASP, vdW-DF3-opt2 relaxation in a fixed cell for the elastic constants, 5 runs (18 atoms, 864 k-points, spin-polarised): from 24 min (2 steps) to 4.1 h (3 steps) on 32 vCPUs (AMD EPYC), summing to 9.6 h.", "Together these used 307 vCPU-hours."]}}